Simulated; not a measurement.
{"material": "amorphous SiO₂/largely crystalline HfO₂ with an oxide layer of 75% Nb and 25% Mo", "family": "dipole layers between amorphous silica and largely crystalline hafnia", "design": {"dopant": "Mo", "codopant": "Nb", "share": 75}, "added_cations_1e14_per_cm2": {"Mo": 1.81, "Nb": 5.44}, "method": "Learned potentials made this structure. NEP89 quenched the two films, and PET-MAD relaxed them, and then, with every mass set to 25 u, melted the middle of the stack at 5000 K, held it at 3200 K for 4.5 ps, cooled it to 1400 K in 9 ps and then to 100 K, and relaxed it. r²SCAN at 500 eV (PAW, Γ point, dipole correction) then relaxed it for up to 12 steps, towards 0.12 eV/Å. Atoms tagged 0 stayed where the potentials put them, and those tagged 2 moved as one body. The undoped stacks' and crystalline oxides' values were calculated beforehand in the DFT code, with the same PAW files. A threshold shift is the vacuum step of a blank, which is the same stack with a layer of HfO₂, less this stack's.", "check_against_measurements": "This method missed its check: for six elements, differences between mean shifts were 0.32 V off, where 0.25 was allowed and predicting no change gives 0.44. That supports a large change's direction, and not its size. The other quantities are unchecked. No measured shift was compared for Mo. No measured shift was compared for Nb.", "limits": "There is no silicon channel, gate metal or fixed charge, and the layer was put at the interface by hand. The potentials have no explicit long-range electrostatics. PET-MAD's energies favour large dipoles more than r²SCAN's do, so it probably exaggerates differences between layers. The slab's free faces can set its gap. The melt's height is fixed by an assumed volume for each oxide, which the added thickness mostly repeats.", "note": "This is one small glass. Its step scatters from glass to glass by 0.6 to 1.2 V, depending on the layer, so only the mean of many is a prediction. A state's shares are as the DFT code divides it among the atoms, and another division would give other shares.", "zero_of_the_shifts": "The blank only adds HfO₂ to HfO₂, which should shift nothing, yet its vacuum step lies 0.26 ± 0.05 V from that of the stack with no layer, for an unknown cause. So the zero of these shifts is unsure by about that much, and those from the blank were mostly more negative than the measured ones. This layer's mean shift is negative from the blank and positive from the stack with no layer, so the calculation doesn't show which way it moves a threshold.", "threshold_shift_of_all_cells_V": {"mean": -0.178, "standard_error": 0.065, "cells": 124, "mean_from_the_stack_with_no_layer": 0.084}, "r2SCAN": {"vacuum_step_hafnia_less_silica_eV": -1.853, "slab_gap_eV": 3.253, "highest_filled_state_shares": {"O": 0.95, "Si": 0.0, "Hf": 0.01, "Mo": 0.0, "Nb": 0.04}, "lowest_empty_state_shares": {"O": 0.39, "Si": 0.0, "Hf": 0.02, "Mo": 0.38, "Nb": 0.21}, "threshold_shift_V": 0.902, "largest_force_left_eV_per_angstrom": 0.12, "dopants": {"Mo": {"effective_coordination_number": 3.74, "oxygen_bond_angstrom": 1.771, "share_of_its_oxygens_on_Si": 0.11, "share_of_its_oxygens_on_Hf": 0.33}, "Nb": {"effective_coordination_number": 4.61, "oxygen_bond_angstrom": 1.925, "share_of_its_oxygens_on_Si": 0.12, "share_of_its_oxygens_on_Hf": 0.62}}, "Si_O_Si_bridges": 46, "oxygens_on_one_Si": 4, "O_O_bonds": 0}, "structure_from_the_learned_potentials": {"cell_angstrom": [10.5, 10.5, 30.0], "elements": "O O O O Si O O Si O O O Si O O Si O O Si O O O O O O O O O O Si O Si O Si O O Si O Si O O O O Si O Si O O Si O O Si Si Si O O Si O O O O O Si Si O Si Si O Si Si Si O O O O O O O O O O Hf Hf Hf Hf Hf O Hf O O Hf Hf O O O O O O O O Hf O O O Hf Hf O Hf O O Hf Hf O Hf O O Hf O O O O O O Hf O O Hf Hf Hf O O Hf Hf Hf O Hf O O O O O O O O O O Mo O O O O O Nb O O O O O Nb O O O O O Nb O O Mo Nb Nb O O O Nb", "tags": "01000010101100001000110010110110011101110110101010101000111111100011011021212121222121112212122222112212122111122221211112211211211122221111122111111111111111111111111111111", "positions_angstrom": [[1.927, 1.31, 7.658], [7.872, 8.425, 12.41], [3.949, 4.829, 5.887], [0.362, 1.265, 5.538], [1.901, 1.433, 6.026], [4.692, 8.739, 5.403], [6.584, 6.142, 12.317], [2.369, 4.428, 6.017], [8.652, 4.63, 14.29], [0.579, 6.617, 7.461], [1.089, 6.57, 11.828], [5.395, 5.257, 11.631], [9.398, 4.539, 7.238], [5.057, 4.369, 8.088], [8.849, 8.543, 6.083], [2.846, 0.21, 5.511], [0.325, 9.122, 12.011], [0.757, 1.27, 8.775], [10.086, 7.746, 5.362], [2.122, 8.178, 5.882], [10.403, 1.134, 11.681], [9.079, 6.101, 11.602], [7.41, 8.107, 5.45], [7.438, 3.297, 8.464], [5.684, 2.387, 10.002], [5.612, 6.641, 6.697], [4.601, 8.021, 9.618], [2.817, 8.496, 11.722], [5.364, 5.053, 6.657], [10.409, 3.702, 12.099], [3.728, 2.627, 12.457], [6.166, 9.104, 7.521], [8.04, 3.655, 6.986], [2.256, 2.718, 11.786], [0.165, 5.129, 9.601], [8.902, 8.319, 9.291], [9.86, 1.13, 7.97], [10.42, 10.199, 10.89], [4.374, 1.268, 11.859], [0.709, 2.581, 9.71], [2.357, 2.89, 5.464], [9.072, 9.783, 10.031], [7.751, 7.02, 11.59], [6.804, 4.389, 6.176], [0.716, 2.513, 11.332], [1.598, 4.3, 7.473], [5.318, 8.69, 12.058], [5.981, 8.136, 6.214], [6.76, 0.32, 11.623], [1.528, 5.65, 5.262], [5.535, 0.981, 10.767], [9.491, 1.085, 6.383], [6.065, 3.707, 9.191], [8.904, 10.156, 5.931], [3.611, 9.394, 7.709], [0.962, 7.053, 5.944], [4.719, 3.916, 12.245], [10.262, 7.602, 9.798], [7.638, 7.534, 10.0], [1.026, 10.471, 9.712], [6.189, 4.872, 10.277], [6.64, 9.481, 12.566], [4.219, 7.894, 11.195], [8.875, 8.168, 7.657], [4.966, 9.235, 8.6], [0.256, 5.11, 7.976], [4.171, 6.298, 11.463], [10.431, 6.285, 10.724], [3.306, 9.262, 6.11], [1.448, 8.046, 12.459], [5.179, 0.001, 9.548], [8.444, 2.309, 6.163], [2.567, 6.665, 24.675], [2.469, 0.331, 21.032], [2.562, 1.416, 24.678], [4.069, 4.984, 15.365], [6.064, 9.105, 24.734], [0.86, 0.547, 18.905], [4.312, 1.455, 22.724], [0.859, 8.582, 19.37], [9.565, 5.294, 23.204], [4.315, 2.708, 24.308], [0.816, 7.957, 24.306], [0.877, 5.337, 16.783], [7.813, 7.958, 24.306], [9.578, 2.885, 20.847], [0.874, 7.064, 20.651], [9.679, 0.327, 21.035], [7.814, 1.458, 22.723], [0.815, 2.707, 24.307], [0.812, 1.74, 20.608], [2.565, 9.105, 24.738], [4.292, 0.523, 19.139], [0.816, 4.179, 22.918], [0.811, 1.456, 22.722], [2.565, 3.856, 24.736], [9.563, 6.662, 24.676], [7.812, 6.707, 22.721], [3.804, 6.014, 18.946], [2.627, 9.616, 19.351], [6.063, 6.664, 24.676], [9.565, 3.853, 24.729], [2.646, 8.156, 20.918], [2.567, 0.044, 23.209], [9.53, 9.545, 19.337], [6.064, 1.415, 24.678], [6.064, 5.294, 23.205], [7.936, 3.306, 19.087], [1.944, 2.019, 16.491], [7.75, 7.075, 20.634], [4.365, 1.836, 20.629], [7.814, 9.43, 22.918], [6.065, 0.044, 23.208], [9.565, 9.102, 24.729], [6.065, 3.856, 24.733], [7.838, 1.73, 20.623], [4.312, 6.705, 22.719], [0.822, 5.8, 19.02], [0.714, 3.327, 19.073], [2.168, 6.96, 16.678], [6.028, 5.617, 20.903], [4.314, 4.178, 22.919], [4.314, 7.956, 24.306], [6.096, 8.197, 20.735], [2.523, 2.847, 20.839], [7.815, 2.708, 24.307], [6.003, 9.757, 19.241], [6.18, 4.364, 19.283], [4.315, 9.428, 22.919], [2.524, 5.602, 21.096], [2.553, 4.377, 19.454], [4.309, 7.103, 20.57], [9.566, 0.043, 23.206], [0.818, 9.43, 22.919], [2.565, 5.293, 23.206], [7.814, 4.18, 22.917], [6.051, 0.376, 21.055], [9.829, 8.763, 17.329], [3.938, 10.366, 15.427], [9.598, 5.511, 21.0], [9.506, 4.986, 17.452], [9.565, 1.411, 24.679], [0.814, 6.704, 22.721], [7.874, 8.297, 18.857], [9.484, 8.098, 20.841], [10.059, 3.762, 13.961], [1.493, 8.044, 14.1], [7.862, 0.343, 19.202], [6.16, 2.866, 20.8], [2.657, 4.418, 17.322], [3.517, 2.504, 14.042], [5.375, 9.447, 15.657], [1.955, 9.548, 17.247], [7.959, 5.833, 19.045], [6.492, 9.824, 14.126], [4.36, 3.438, 19.257], [7.465, 7.256, 16.198], [8.675, 7.045, 17.356], [5.754, 5.295, 17.516], [4.924, 2.536, 16.582], [9.81, 2.165, 14.436], [0.967, 4.372, 15.034], [9.766, 1.41, 17.123], [9.568, 4.353, 19.422], [4.736, 7.641, 16.042], [0.496, 10.22, 15.372], [0.788, 0.733, 16.857], [3.527, 3.144, 15.818], [0.992, 8.375, 15.947], [4.318, 8.515, 19.012], [10.238, 6.866, 15.953], [6.142, 9.963, 17.246], [4.205, 6.078, 16.874]]}, "structure_after_r2SCAN": {"cell_angstrom": [10.5, 10.5, 30.0], "elements": "O O O O Si O O Si O O O Si O O Si O O Si O O O O O O O O O O Si O Si O Si O O Si O Si O O O O Si O Si O O Si O O Si Si Si O O Si O O O O O Si Si O Si Si O Si Si Si O O O O O O O O O O Hf Hf Hf Hf Hf O Hf O O Hf Hf O O O O O O O O Hf O O O Hf Hf O Hf O O Hf Hf O Hf O O Hf O O O O O O Hf O O Hf Hf Hf O O Hf Hf Hf O Hf O O O O O O O O O O Mo O O O O O Nb O O O O O Nb O O O O O Nb O O Mo Nb Nb O O O Nb", "tags": "01000010101100001000110010110110011101110110101010101000111111100011011021212121222121112212122222112212122111122221211112211211211122221111122111111111111111111111111111111", "positions_angstrom": [[1.927, 1.31, 7.658], [7.848, 8.427, 12.378], [3.949, 4.829, 5.887], [0.362, 1.265, 5.538], [1.901, 1.433, 6.026], [4.692, 8.739, 5.403], [6.552, 6.15, 12.31], [2.369, 4.428, 6.017], [8.525, 4.667, 14.24], [0.579, 6.617, 7.461], [1.063, 6.57, 11.809], [5.369, 5.261, 11.617], [9.398, 4.539, 7.238], [5.057, 4.369, 8.088], [8.849, 8.543, 6.083], [2.846, 0.21, 5.511], [0.296, 9.119, 11.986], [0.757, 1.27, 8.775], [10.086, 7.746, 5.362], [2.122, 8.178, 5.882], [10.376, 1.132, 11.664], [9.049, 6.093, 11.588], [7.41, 8.107, 5.45], [7.438, 3.297, 8.464], [5.679, 2.4, 9.992], [5.612, 6.641, 6.697], [4.631, 8.017, 9.614], [2.789, 8.506, 11.642], [5.364, 5.053, 6.657], [10.338, 3.697, 12.073], [3.69, 2.63, 12.416], [6.166, 9.104, 7.521], [8.04, 3.655, 6.986], [2.203, 2.737, 11.792], [0.153, 5.123, 9.599], [8.879, 8.318, 9.282], [9.86, 1.13, 7.97], [10.392, 10.201, 10.87], [4.333, 1.279, 11.805], [0.698, 2.583, 9.702], [2.357, 2.89, 5.464], [9.043, 9.781, 10.019], [7.722, 7.015, 11.57], [6.804, 4.389, 6.176], [0.673, 2.519, 11.32], [1.598, 4.3, 7.473], [5.28, 8.698, 12.072], [5.981, 8.136, 6.214], [6.737, 0.324, 11.582], [1.528, 5.65, 5.262], [5.512, 0.993, 10.737], [9.491, 1.085, 6.383], [6.067, 3.714, 9.185], [8.904, 10.156, 5.931], [3.611, 9.394, 7.709], [0.962, 7.053, 5.944], [4.675, 3.923, 12.218], [10.232, 7.594, 9.792], [7.612, 7.526, 9.98], [1.012, 10.466, 9.708], [6.185, 4.875, 10.278], [6.623, 9.49, 12.526], [4.208, 7.899, 11.175], [8.875, 8.168, 7.657], [4.966, 9.235, 8.6], [0.256, 5.11, 7.976], [4.152, 6.306, 11.45], [10.403, 6.277, 10.712], [3.306, 9.262, 6.11], [1.435, 8.054, 12.396], [5.156, 0.017, 9.522], [8.444, 2.309, 6.163], [2.548, 6.771, 24.559], [2.448, 0.424, 20.918], [2.544, 1.522, 24.562], [4.038, 4.966, 15.257], [6.046, 9.211, 24.618], [0.843, 0.616, 18.795], [4.293, 1.561, 22.608], [0.835, 8.655, 19.278], [9.547, 5.4, 23.088], [4.297, 2.815, 24.192], [0.798, 8.063, 24.189], [0.847, 5.365, 16.666], [7.795, 8.064, 24.189], [9.555, 2.972, 20.746], [0.852, 7.141, 20.537], [9.661, 0.416, 20.913], [7.796, 1.564, 22.607], [0.797, 2.813, 24.19], [0.793, 1.823, 20.49], [2.547, 9.212, 24.621], [4.266, 0.599, 19.037], [0.798, 4.285, 22.801], [0.792, 1.563, 22.606], [2.547, 3.963, 24.619], [9.545, 6.768, 24.56], [7.794, 6.814, 22.605], [3.817, 6.067, 18.825], [2.604, 9.685, 19.246], [6.045, 6.77, 24.559], [9.547, 3.959, 24.613], [2.633, 8.24, 20.801], [2.549, 0.15, 23.093], [9.506, 9.611, 19.223], [6.046, 1.522, 24.562], [6.046, 5.4, 23.088], [7.916, 3.363, 18.97], [1.887, 2.068, 16.424], [7.726, 7.156, 20.516], [4.339, 1.92, 20.518], [7.796, 9.537, 22.802], [6.046, 0.15, 23.092], [9.547, 9.208, 24.613], [6.047, 3.962, 24.616], [7.816, 1.809, 20.504], [4.294, 6.812, 22.602], [0.793, 5.866, 18.913], [0.686, 3.394, 18.966], [2.159, 6.986, 16.568], [6.013, 5.703, 20.787], [4.296, 4.285, 22.802], [4.296, 8.062, 24.19], [6.078, 8.285, 20.616], [2.495, 2.94, 20.737], [7.797, 2.815, 24.19], [5.964, 9.84, 19.134], [6.161, 4.432, 19.17], [4.296, 9.535, 22.803], [2.515, 5.698, 20.976], [2.538, 4.452, 19.347], [4.292, 7.182, 20.444], [9.548, 0.15, 23.09], [0.8, 9.536, 22.803], [2.547, 5.4, 23.089], [7.796, 4.286, 22.8], [6.025, 0.473, 20.947], [9.845, 8.812, 17.227], [3.913, 10.358, 15.334], [9.578, 5.596, 20.89], [9.481, 5.024, 17.352], [9.547, 1.518, 24.562], [0.796, 6.811, 22.605], [7.877, 8.35, 18.735], [9.457, 8.18, 20.736], [9.896, 3.742, 13.915], [1.519, 8.054, 14.033], [7.83, 0.401, 19.107], [6.144, 2.952, 20.692], [2.631, 4.466, 17.222], [3.512, 2.467, 14.003], [5.359, 9.46, 15.57], [1.928, 9.603, 17.151], [7.936, 5.89, 18.942], [6.502, 9.866, 14.081], [4.338, 3.503, 19.158], [7.445, 7.3, 16.099], [8.663, 7.086, 17.245], [5.755, 5.298, 17.375], [4.88, 2.525, 16.554], [9.564, 2.153, 14.364], [0.828, 4.319, 14.976], [9.708, 1.384, 17.014], [9.545, 4.423, 19.323], [4.732, 7.644, 15.92], [0.505, 10.241, 15.254], [0.752, 0.754, 16.751], [3.504, 3.128, 15.76], [0.989, 8.406, 15.859], [4.291, 8.583, 18.894], [10.218, 6.901, 15.854], [6.118, 10.0, 17.151], [4.196, 6.082, 16.742]]}, "run_times": ["melt and quench of 2 cells with the learned potential PET-MAD, 64 runs (173 atoms): 2,499 to 8,274 s each on 4 vCPUs (AMD EPYC, Intel Xeon).", "r²SCAN relaxation, 127 runs (173 atoms): 129 to 1,338 s each on 16 vCPUs (AMD EPYC, Intel Xeon).", "HSE06 single point, 4 runs (173 atoms): 445 to 1,099 s each on 16 vCPUs (AMD EPYC, Intel Xeon)."]}